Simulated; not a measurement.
{"formula": "RbLuS2", "space_group": "R-3m", "property": "spin–orbit splittings at the band edges", "method": {"name": "r²SCAN with spin–orbit coupling", "program": "dft", "known_error": "In our tests on 11 semiconductors with no atom heavier than tellurium, r²SCAN's split-off energies were typically 5% under the measured ones (in Carrier and Wei, arXiv:cond-mat/0403409), while its gaps are usually too narrow, and its spin splittings have had only one test against measurement (Sakano et al., arXiv:1205.3005)."}, "notes": ["The bands, and so the gap, were made self-consistent with spin–orbit coupling, with no atom moved.", "The crystal has an inversion, which with time reversal keeps every level twofold, so no band's spins are split.", "Coordinates of k are in the reciprocal axes of the conventional cell.", "The remaining notes are on the crystal's structure and ground state.", "The gap in r²SCAN+rVV10 is typically 20 to 30% too narrow, by our tests."], "values": {"r²SCAN_gap_without_the_coupling_eV": 2.62, "r²SCAN_gap_with_the_coupling_eV": 2.57, "valence_top_at": "Γ", "conduction_bottom_at": "zone-boundary point k = (0, 0.5, 1)", "valence_spin_splitting_meV": 0, "valence_spin_splitting_coefficient_α_eV_Å": 0, "conduction_spin_splitting_meV": 0, "conduction_spin_splitting_coefficient_α_eV_Å": 0}, "measured": ["Measured on RbLuS2 (R-3m): band gap 4.0 eV (doped, band edge in photoluminescence excitation).", "Measured on RbLuS2 (R-3m): optical gap 4.0 eV (at room temperature, from photoluminescence excitation spectra, on an Eu-doped single crystal)."], "structure": {"cell": {"a": 3.951, "c": 22.792}, "sites": [["Rb", "3a", 0, 0, 0], ["Lu", "3b", 0, 0, 0.5], ["S", "6c", 0, 0, 0.2302]], "relaxed_in": "r²SCAN+rVV10", "starting_structure": "a measured one from the Crystallography Open Database"}, "ground_state": {"method": "r²SCAN+rVV10", "program": "dft", "energy_above_hull_meV_per_atom": 0, "magnetic_order": "none"}, "notes_on_the_results": {"notes": ["Without the coupling, the valence edge at Γ has three levels within 289 meV. With it, the second pair of levels there lies 84 meV lower than the first, and the third 340 meV lower. The closest fit to one threefold level has a split-off energy of 128 meV. That doesn't count as a value, since unrelated levels can fit an energy so far under their spread by chance.", "Without the coupling, the conduction edge isn't a threefold level that lies clear of the other bands, so it gets no split-off energy."]}, "run_times": {"this_property": ["r²SCAN single point, 2 runs (4 atoms): 5 s (100 k-points) and 6 s (400 k-points) on 4 vCPUs (AMD EPYC).", "r²SCAN single point with band energies, 2 runs (4 atoms, 100 k-points): 5 s (bands at 38 k-points) and 7 s (bands at 80 k-points) on 4 vCPUs (AMD EPYC).", "r²SCAN+SOC single point with band energies (4 atoms, 100 k-points, with a search for the band edges over many further k-points): 6 s on 16 vCPUs (AMD EPYC).", "Together these used 3.1 vCPU-minutes."]}}